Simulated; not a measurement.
{"formula": "CsAgF2", "space_group": "Cmcm", "property": "orbital make-up of the electronic states", "method": {"name": "r²SCAN, with Löwdin's projections of the states", "program": "our DFT code", "known_error": "In our tests on 61 crystals, our DFT code and VASP agreed within 0.05 eV on a centre and 1 point on a share nine times in ten, but another choice of orbitals often changes a share by 10 to 60% of itself, and typically moves a centre by 0.1 eV, or by 0.3 for an early metal's d and 0.7 for a metal's p."}, "notes": ["Our DFT code projects the states on free atoms' orbitals, made orthogonal by Löwdin's method, and our own script averages over energy, so counts and shares are approximate.", "A shell's centre is the mean energy of the middle 80% of its filled states, over all its element's atoms, and its marks are the means around their 10% and 90% points. Its count includes its share of the bonds, so a formally empty shell has one too.", "What a shell has below the lowest energy that is counted, as in the 2s bands of N, O and F, is left out, so its count can be short.", "Energies are from the valence-band top, and states are counted down to −12 eV, or −17 for Cs 5p. A shell may have gaps between its marks, so its centre is a mean and needn't be a level. Weight in a distant band can pull a mark far out, and the centre too.", "The shares of the highest filled and the lowest empty state are means over any states that are degenerate with them. Those within 0.3 eV can differ, since a flatter band nearby can outweigh that state.", "The empty d shell of Cs isn't projected on, so the other atoms' shares take in part of that weight.", "These states are calculated without spin–orbit coupling, which would split Cs 5p.", "The remaining notes are on the crystal's structure and ground state.", "r²SCAN puts Cu's and Ag's filled d levels too high, so such a compound's gap is typically 1 to 2 eV too narrow, and can close."], "caution": "Some of these results are doubtful; see the notes after them.", "structure": {"cell": {"a": 3.774, "b": 17.531, "c": 4.856}, "sites": [["Cs", "4c", 0, 0.0815, 0.25], ["Ag", "4c", 0, 0.3009, 0.25], ["F", "4c", 0, 0.4307, 0.25], ["F", "4c", 0, 0.7152, 0.25]], "relaxed_in": "r²SCAN", "starting_structure": "a calculated one from the Open Quantum Materials Database"}, "values": {"filled_shells": {"Cs 5p": {"electrons_per_atom": 5.9, "centre_eV": -7.21, "lower_mark_eV": -7.8, "upper_mark_eV": -6.0}, "Ag 4d": {"electrons_per_atom": 9.9, "centre_eV": -1.41, "lower_mark_eV": -3.5, "upper_mark_eV": -0.5}, "F 2p": {"electrons_per_atom": 5.8, "centre_eV": -3.17, "lower_mark_eV": -4.4, "upper_mark_eV": -1.2}}, "shares_within_0.3_eV_of_the_valence_band_top_percent": {"Ag 4d": 69, "F 2p": 30, "the rest": 1}, "shares_within_0.3_eV_of_the_conduction_band_bottom_percent": {"F 2p": 8, "Ag 4d": 2, "the rest": 90}, "shares_of_the_highest_filled_state_percent": {"Ag 4d": 67, "F 2p": 32, "the rest": 1}, "shares_of_the_lowest_empty_state_percent": {"F 2p": 7, "Ag 4d": 2, "the rest": 91}}, "ground_state": {"method": "r²SCAN", "program": "our DFT code", "energy_above_hull_meV_per_atom": 45, "magnetic_order": "none"}, "notes_on_the_results": {"notes": ["The highest energy at which Cs 5p holds most of the states is −6.35 eV, and the next band begins 1.60 eV above that.", "The rest of the states lies in shells that aren't named, such as most elements' outer s, or in no orbital, as between the atoms. At the conduction-band bottom it is so large that the named shells are a poor description. Most metals' empty p shells aren't projected on, so their neighbours' counts and shares take in part of that weight."]}, "run_times": {"this_property": ["Our DFT code, r²SCAN single point with density of states (8 atoms, 245 k-points, 2,700-point k-mesh for the density of states): 19 s on 16 vCPUs (Intel Xeon)."]}}